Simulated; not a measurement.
{"material": "amorphous SiO₂/largely crystalline HfO₂ with an oxide layer of 50% Ac and 50% Tl, at 3.6×10¹⁴ cations/cm²", "family": "thinner and thicker dipole layers between amorphous silica and largely crystalline hafnia", "design": {"dopant": "Ac", "codopant": "Tl", "share": 50, "cations": 4}, "added_cations_1e14_per_cm2": {"Ac": 1.81, "Tl": 1.81}, "method": "Learned potentials made this structure. NEP89 quenched the two films, and PET-MAD relaxed them, and then, with every mass set to 25 u, melted the middle of the stack at 5000 K, held it at 3200 K for 4.5 ps, cooled it to 1400 K in 9 ps and then to 100 K, and relaxed it. r²SCAN at 500 eV (PAW, Γ point, dipole correction) then relaxed it for up to 12 steps, towards 0.12 eV/Å. Atoms tagged 0 stayed where the potentials put them, and those tagged 2 moved as one body. The undoped stacks' and crystalline oxides' values were calculated beforehand in the DFT code, with the same PAW files. A threshold shift is the vacuum step of a blank, which is the same stack with a layer of HfO₂, less this stack's. The blank's layer has as many cations as this one. What HSE06 adds to the blank is taken from a blank with eight. No cell was tested for whether bonds still join the silica to the hafnia.", "check_against_measurements": "At this dose the method failed its check. With La, Al and Y, mean shifts from the blank were 0.165 V off, where predicting no shift gives 0.166, though the three came out in the measured order. From the stack with no layer, which wasn't the check's zero, they were 0.05 V off. The measured values were interpolated or scaled from other doses, and the other elements and quantities are unchecked at this one. No measured shift was compared for Ac. No measured shift was compared for Tl.", "limits": "There is no silicon channel, gate metal or fixed charge, and the layer was put at the interface by hand. The potentials have no explicit long-range electrostatics. PET-MAD's energies favour large dipoles more than r²SCAN's do, so it probably exaggerates differences between layers. The slab's free faces can set its gap. The melt's height is fixed by an assumed volume for each oxide, which the added thickness mostly repeats.", "note": "This is one small glass. Its step scatters from glass to glass by 0.6 to 1.2 V, depending on the layer, so only the mean of many is a prediction. A state's shares are as the DFT code divides it among the atoms, and another division would give other shares.", "zero_of_the_shifts": "The blank only adds HfO₂ to HfO₂, which should shift nothing, yet its vacuum step lies 0.21 ± 0.05 V from that of the stack with no layer, for an unknown cause. So the zero of these shifts is unsure by about that much, and those from the blank were mostly more negative than the measured ones.", "threshold_shift_of_all_cells_V": {"mean": -0.551, "standard_error": 0.073, "cells": 127, "mean_from_the_stack_with_no_layer": -0.332}, "r2SCAN": {"vacuum_step_hafnia_less_silica_eV": -2.19, "slab_gap_eV": 0.612, "highest_filled_state_shares": {"O": 0.96, "Si": 0.04, "Hf": 0.0, "Tl": 0.0, "Ac": 0.0}, "lowest_empty_state_shares": {"O": 0.47, "Si": 0.53, "Hf": 0.0, "Tl": 0.0, "Ac": 0.0}, "threshold_shift_V": 0.552, "largest_force_left_eV_per_angstrom": 0.117, "dopants": {"Ac": {"effective_coordination_number": 5.28, "oxygen_bond_angstrom": 2.506, "share_of_its_oxygens_on_Si": 0.2, "share_of_its_oxygens_on_Hf": 0.8}, "Tl": {"effective_coordination_number": 5.24, "oxygen_bond_angstrom": 2.807, "share_of_its_oxygens_on_Si": 0.62, "share_of_its_oxygens_on_Hf": 0.62}}, "Si_O_Si_bridges": 44, "oxygens_on_one_Si": 7, "O_O_bonds": 0}, "HSE06_on_that_structure": {"vacuum_step_hafnia_less_silica_eV": -2.476, "slab_gap_eV": 1.425}, "structure_from_the_learned_potentials": {"cell_angstrom": [10.5, 10.5, 28.0], "elements": "O O Si O Si O Si O O O O Si O Si O O Si O O O O O O Si O O O O Si O O O Si Si Si O O Si O O Si O Si O O Si Si O O Si O Si Si O Si Si O O O O O O O O O O O Si O O Si Si O O Hf Hf O O O Hf Hf O O O O Hf Hf O Hf O Hf Hf O O O O O O O Hf Hf O O O O O O O O O Hf Hf O O O Hf Hf O O Hf O Hf O O O O Hf O Hf Hf O Hf Hf O O O O O Hf O Hf O O O Tl O O O Tl Ac O Ac", "tags": "00001100111011010101000000110000100001011011001110101111010001100100101011122122111212212221211121221111211112211212122221222111222112221212122111111111", "positions_angstrom": [[2.664, 7.051, 7.572], [5.564, 3.476, 8.044], [6.219, 0.589, 7.074], [2.446, 10.055, 8.984], [5.536, 3.816, 11.679], [8.478, 9.483, 11.873], [6.163, 3.412, 6.543], [1.375, 8.033, 5.539], [4.827, 0.73, 14.466], [6.666, 6.695, 10.19], [2.616, 7.267, 12.38], [8.824, 4.387, 7.361], [5.224, 5.386, 11.899], [3.83, 7.94, 13.21], [7.292, 1.156, 8.186], [1.273, 5.493, 11.117], [5.41, 6.345, 6.05], [4.102, 6.976, 9.978], [6.736, 7.254, 5.74], [10.468, 9.702, 10.227], [0.376, 8.959, 7.791], [8.032, 5.595, 8.041], [9.531, 3.603, 8.601], [0.558, 3.048, 8.623], [3.46, 4.846, 8.622], [6.916, 9.828, 6.339], [5.236, 2.934, 13.022], [7.101, 3.567, 11.361], [0.179, 8.973, 6.192], [4.008, 6.889, 5.356], [3.392, 2.081, 8.644], [5.607, 4.732, 5.726], [0.727, 4.009, 11.463], [7.649, 8.38, 6.531], [3.836, 6.4, 8.499], [9.908, 4.815, 6.22], [5.872, 1.86, 6.076], [9.609, 8.57, 11.012], [5.21, 6.528, 7.648], [1.547, 7.785, 9.933], [8.507, 3.324, 12.114], [7.77, 8.082, 8.141], [5.306, 6.773, 11.049], [9.061, 7.345, 10.135], [9.162, 8.438, 5.893], [3.307, 0.58, 8.021], [7.864, 6.833, 9.107], [1.212, 3.382, 12.848], [9.613, 4.239, 11.443], [0.934, 4.253, 6.115], [5.11, 7.973, 12.143], [4.21, 3.451, 8.907], [8.084, 0.498, 12.151], [3.264, 9.322, 13.789], [1.127, 9.159, 9.172], [5.858, 1.835, 14.051], [0.987, 2.714, 5.493], [4.583, 3.308, 10.497], [1.383, 4.032, 7.644], [1.86, 5.415, 5.482], [4.829, 0.07, 7.77], [1.089, 3.054, 10.163], [8.957, 1.718, 11.699], [2.594, 0.757, 6.566], [7.766, 3.491, 6.562], [8.435, 3.408, 13.702], [0.278, 0.039, 5.686], [2.464, 6.873, 5.952], [6.943, 0.835, 13.167], [0.528, 1.597, 7.875], [1.43, 7.052, 11.36], [1.073, 1.298, 6.345], [5.344, 3.438, 18.804], [1.633, 8.512, 16.046], [6.266, 2.224, 17.391], [2.56, 8.649, 22.224], [1.09, 8.652, 20.83], [9.614, 8.437, 16.973], [9.061, 8.66, 20.623], [2.562, 1.647, 22.223], [4.626, 8.678, 18.415], [10.289, 10.233, 18.917], [4.948, 0.054, 19.075], [1.415, 10.4, 22.644], [1.644, 5.933, 15.061], [2.562, 5.145, 22.221], [10.478, 3.398, 21.108], [9.516, 5.106, 16.196], [7.815, 5.15, 22.208], [3.86, 6.898, 22.594], [5.224, 6.899, 21.118], [2.73, 5.107, 18.699], [3.858, 10.398, 22.599], [7.552, 3.871, 17.452], [2.043, 1.252, 15.022], [3.934, 5.337, 17.147], [9.061, 1.649, 20.626], [6.324, 5.75, 16.091], [1.093, 5.148, 20.825], [5.222, 10.399, 21.12], [9.623, 5.183, 18.258], [5.161, 6.806, 19.054], [6.622, 8.742, 17.925], [8.227, 6.198, 14.168], [3.807, 8.653, 20.638], [4.389, 1.442, 16.915], [10.331, 7.088, 19.013], [10.079, 3.382, 19.028], [2.655, 7.422, 18.254], [6.337, 8.65, 20.824], [5.226, 3.398, 21.117], [1.036, 8.698, 17.964], [1.072, 5.243, 17.702], [6.339, 1.647, 20.831], [6.493, 2.62, 15.334], [10.48, 6.899, 21.106], [8.406, 8.31, 18.55], [9.112, 6.902, 22.576], [6.669, 10.397, 22.642], [7.814, 8.65, 22.209], [9.065, 5.151, 20.623], [6.097, 5.339, 17.976], [1.414, 3.399, 22.644], [9.11, 10.402, 22.586], [3.811, 1.646, 20.637], [4.253, 6.984, 14.436], [7.802, 4.64, 15.254], [2.483, 3.154, 18.542], [7.816, 1.648, 22.214], [10.476, 10.402, 21.111], [3.859, 3.395, 22.593], [3.332, 10.424, 15.524], [9.503, 1.545, 18.32], [6.339, 5.15, 20.823], [6.67, 3.403, 22.639], [1.417, 6.896, 22.639], [7.646, 1.015, 17.951], [9.109, 3.401, 22.579], [3.051, 6.902, 16.049], [3.811, 5.145, 20.637], [3.358, 1.39, 18.608], [1.093, 1.65, 20.829], [6.671, 6.901, 22.637], [4.262, 8.71, 16.476], [6.581, 8.147, 15.159], [7.874, 6.374, 18.422], [2.408, 10.274, 17.962], [0.095, 7.808, 12.1], [2.517, 1.202, 12.282], [10.207, 7.252, 14.816], [10.159, 2.009, 16.602], [1.116, 3.379, 15.424]]}, "structure_after_r2SCAN": {"cell_angstrom": [10.5, 10.5, 28.0], "elements": "O O Si O Si O Si O O O O Si O Si O O Si O O O O O O Si O O O O Si O O O Si Si Si O O Si O O Si O Si O O Si Si O O Si O Si Si O Si Si O O O O O O O O O O O Si O O Si Si O O Hf Hf O O O Hf Hf O O O O Hf Hf O Hf O Hf Hf O O O O O O O Hf Hf O O O O O O O O O Hf Hf O O O Hf Hf O O Hf O Hf O O O O Hf O Hf Hf O Hf Hf O O O O O Hf O Hf O O O Tl O O O Tl Ac O Ac", "tags": "00001100111011010101000000110000100001011011001110101111010001100100101011122122111212212221211121221111211112211212122221222111222112221212122111111111", "positions_angstrom": [[2.664, 7.051, 7.572], [5.564, 3.476, 8.044], [6.219, 0.589, 7.074], [2.446, 10.055, 8.984], [5.556, 3.84, 11.633], [8.423, 9.47, 11.656], [6.163, 3.412, 6.543], [1.375, 8.033, 5.539], [4.85, 0.678, 14.253], [6.706, 6.699, 10.181], [2.611, 7.248, 12.3], [8.824, 4.387, 7.361], [5.215, 5.399, 11.854], [3.839, 7.878, 13.12], [7.292, 1.156, 8.186], [1.297, 5.464, 11.086], [5.41, 6.345, 6.05], [4.128, 7.005, 9.953], [6.736, 7.254, 5.74], [10.512, 9.697, 10.216], [0.376, 8.959, 7.791], [8.032, 5.595, 8.041], [9.531, 3.603, 8.601], [0.558, 3.048, 8.623], [3.46, 4.846, 8.622], [6.916, 9.828, 6.339], [5.303, 2.985, 12.997], [7.109, 3.639, 11.248], [0.179, 8.973, 6.192], [4.008, 6.889, 5.356], [3.392, 2.081, 8.644], [5.607, 4.732, 5.726], [0.747, 3.982, 11.425], [7.649, 8.38, 6.531], [3.836, 6.4, 8.499], [9.908, 4.815, 6.22], [5.872, 1.86, 6.076], [9.606, 8.56, 10.934], [5.21, 6.528, 7.648], [1.555, 7.752, 9.878], [8.514, 3.258, 11.946], [7.77, 8.082, 8.141], [5.337, 6.777, 11.01], [9.132, 7.3, 10.059], [9.162, 8.438, 5.893], [3.307, 0.58, 8.021], [7.889, 6.828, 9.092], [1.241, 3.311, 12.778], [9.642, 4.246, 11.413], [0.934, 4.253, 6.115], [5.139, 7.971, 12.103], [4.21, 3.451, 8.907], [7.921, 0.502, 11.64], [3.29, 9.254, 13.694], [1.144, 9.147, 9.159], [5.93, 1.739, 13.839], [0.987, 2.714, 5.493], [4.575, 3.299, 10.49], [1.383, 4.032, 7.644], [1.86, 5.415, 5.482], [4.829, 0.07, 7.77], [1.115, 3.031, 10.138], [8.91, 1.71, 11.393], [2.594, 0.757, 6.566], [7.766, 3.491, 6.562], [8.453, 3.232, 13.542], [0.278, 0.039, 5.686], [2.464, 6.873, 5.952], [6.897, 0.847, 12.801], [0.528, 1.597, 7.875], [1.416, 7.029, 11.302], [1.073, 1.298, 6.345], [5.33, 3.204, 18.654], [1.517, 8.225, 15.92], [6.3, 2.017, 17.23], [2.492, 8.417, 22.067], [1.022, 8.42, 20.673], [9.524, 8.26, 16.829], [8.993, 8.428, 20.466], [2.494, 1.415, 22.066], [4.576, 8.449, 18.249], [10.233, 10.012, 18.78], [4.879, -0.184, 18.927], [1.346, 10.168, 22.487], [1.612, 5.742, 14.874], [2.493, 4.913, 22.064], [10.41, 3.166, 20.951], [9.474, 4.922, 16.027], [7.747, 4.919, 22.051], [3.791, 6.666, 22.437], [5.156, 6.668, 20.961], [2.664, 4.918, 18.542], [3.79, 10.166, 22.442], [7.564, 3.666, 17.346], [2.06, 1.1, 14.89], [3.851, 5.135, 16.986], [8.993, 1.418, 20.469], [6.256, 5.47, 15.943], [1.025, 4.916, 20.668], [5.154, 10.167, 20.964], [9.547, 4.945, 18.082], [5.086, 6.565, 18.899], [6.551, 8.489, 17.761], [8.116, 5.992, 14.014], [3.739, 8.421, 20.481], [4.42, 1.254, 16.773], [10.262, 6.863, 18.852], [10.031, 3.156, 18.883], [2.583, 7.216, 18.116], [6.268, 8.419, 20.668], [5.157, 3.167, 20.96], [0.97, 8.495, 17.804], [1.006, 5.001, 17.56], [6.271, 1.416, 20.674], [6.592, 2.385, 15.194], [10.412, 6.668, 20.95], [8.34, 8.097, 18.393], [9.044, 6.671, 22.419], [6.6, 10.166, 22.486], [7.746, 8.419, 22.052], [8.996, 4.92, 20.466], [6.044, 5.112, 17.823], [1.346, 3.168, 22.488], [9.042, 10.17, 22.429], [3.742, 1.414, 20.48], [4.219, 6.866, 14.316], [7.774, 4.422, 15.089], [2.477, 2.952, 18.411], [7.748, 1.416, 22.057], [10.408, 10.17, 20.954], [3.791, 3.163, 22.436], [3.422, 10.367, 15.372], [9.471, 1.325, 18.156], [6.271, 4.919, 20.666], [6.601, 3.171, 22.482], [1.349, 6.665, 22.482], [7.607, 0.771, 17.846], [9.041, 3.169, 22.422], [2.976, 6.709, 15.89], [3.742, 4.914, 20.48], [3.332, 1.186, 18.44], [1.024, 1.419, 20.672], [6.602, 6.67, 22.48], [4.16, 8.56, 16.34], [6.556, 7.921, 14.94], [7.811, 6.158, 18.273], [2.319, 10.118, 17.804], [0.081, 7.783, 12.04], [2.534, 1.119, 12.175], [10.135, 7.08, 14.657], [10.055, 1.777, 16.432], [1.067, 3.24, 15.289]]}, "run_times": ["melt and quench of 2 cells with the learned potential PET-MAD, 64 runs (152 atoms): 2,760 to 8,044 s each on 4 vCPUs (AMD EPYC).", "r²SCAN relaxation, 127 runs (152 atoms): 263 to 1,882 s each on 16 vCPUs (AMD EPYC, Intel Xeon).", "HSE06 single point, 4 runs (152 atoms): 665 to 1,235 s each on 16 vCPUs (AMD EPYC, Intel Xeon)."]}